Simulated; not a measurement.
{"formula": "SnS", "space_group": "I4/m", "property": "Bader charges", "method": {"name": "r²SCAN+rVV10, with Bader's analysis of the density", "program": "our DFT code", "known_error": "In our tests on over 100 crystals, our DFT code's and VASP's mean charges of an element differed by 0.01 e in the median, and by about 0.3 e at most, in perchlorates, where our DFT code's match a calculation with all the electrons."}, "notes": ["A Bader charge is not an oxidation state: in a salt it's usually smaller, and in an alloy it also counts how the atoms share the space.", "Our own script averages the atoms' charges, and gives any maximum of the density on a bond between two like atoms of a non-metal or metalloid to those atoms.", "The values leave out spin–orbit coupling."], "caution": "The crystal's structure or ground state is in some doubt; see the notes after the results.", "structure": {"cell": {"a": 11.189, "c": 3.728}, "sites": [["Sn", "8h", 0.1028, 0.2187, 0], ["S", "8h", 0.1359, 0.6634, 0]], "relaxed_in": "r²SCAN+rVV10", "starting_structure": "a calculated one from the Alexandria database"}, "values": {"mean_charges_e": {"Sn": 0.98, "S": -0.98}, "mean_basin_volumes_Å3": {"Sn": 28.9, "S": 29.3}}, "ground_state": {"method": "r²SCAN+rVV10", "program": "our DFT code", "energy_above_hull_meV_per_atom": 112, "magnetic_order": "none"}, "notes_on_the_results": {"notes": ["The remaining notes are on the crystal's structure and ground state.", "The crystal lies 112 meV per atom above another structure of this formula, a measured one (COD 8104281) in space group Pnma.", "At its size, the gap in r²SCAN+rVV10 is typically 20 to 40% too narrow, by our tests, and can be under half the real one."]}, "run_times": {"this_property": ["Our DFT code, r²SCAN+rVV10 single point with Bader charges (8 atoms, 160 k-points): 27 s on 4 vCPUs (Intel Xeon)."]}}